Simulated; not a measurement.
{"property": "capture of carriers at a defect's level", "host": "silicon", "formula": "Si", "space_group": "Fd-3m", "defect": "As on a site of Si next to an interstitial F", "symbol": "As_Si–F_i", "level": "(+2/+1)", "series": ["Capture at the levels of As_Si–F_i in silicon", "Capture at the (+2/+1) level of As_Si in silicon, alone and with a neighbouring defect", "Capture at the (+2/+1) level of F_i in silicon, alone and with a neighbouring defect"], "method": "Every value is calculated by DFT, and not measured, in our plane-wave PAW DFT code. Each is under its method's name: the screened hybrid HSE06; DD-r²SCAN, which is r²SCAN with a share of 1/ε∞ = 0.089 of unscreened exact exchange; the middle-range hybrid HISS; or plain r²SCAN, whose gap is too narrow. The cell has 216 sites, on r²SCAN's lattice, with a shifted 2×2×2 k-mesh and smooth cutoffs centred on 510 eV (HSE06 and HISS) and 570 eV (DD-r²SCAN and r²SCAN). Each charge's start came from a search of many sites, shapes and spins in r²SCAN and HSE06, on an earlier build. HSE06 relaxed those starts. To find two states that a downhill path joins, one charge's structure is then given the other charge and relaxed. Each method relaxed both states at those spins, and followed each along the line through the minima, with closed shells kept unpolarised. Lower electronic states were searched for at both minima's structures, and not at the other points. The points take a looser SCF tolerance than the default, which moved a test's energy by under 0.2 meV. Where the carrier leaves its orbital on the defect, the difference of the two curves is extended as a straight line. Levels have Kumagai and Oba's correction (Phys. Rev. B 89, 195205), and count from that method's own band edges. Cross-sections follow Alkauskas, Yan and Van de Walle (Phys. Rev. B 90, 075202), on each method's anharmonic curves. All take HSE06's electron–phonon coupling with the bands within 26 meV of the edge, uncorrected for the cell's charge, and a point charge's Sommerfeld factor at HSE06's harmonic mean mass. That analysis is by our own code. There is no spin–orbit coupling, dispersion term, vibrational entropy or narrowing of the gap by vibrations.", "lab_check": {"result": "This kind missed most of the marks that were set before it was compared with measurements. Only its levels passed. The figures are HSE06's, mostly for Si, Ge and GaN, and no gate oxide or silicon nitride was checked.", "levels": "Passed in HSE06 and DD-r²SCAN, and missed in the other two. 55 of 57 were found, and missed by 0.13 eV on average (10% of the gap), and by up to 0.67. DD-r²SCAN's missed by 0.13, HISS's by 0.18 and r²SCAN's by 0.28. Differences within a host missed by 0.14 eV, which is 90% of their mean size, though those over 0.2 eV had the right sign in 93% of pairs. The only three in oxides (Ga₂O₃ and ZnO) were all about 0.4 eV too shallow (34 to 71% of their depth). HSE06's gaps of GaN and AlN are 8% too narrow, and the other hybrids' 5 to 16% too wide. Oxides' gaps may be further off.", "relaxation_energies": "Missed. 20 were too large by 0.17 eV on average (53% of the measured mean), as an offset and not a factor, and the other hybrids' were larger still. In GaN about 0.07 eV of that comes from how the measured ones are defined. Changes within a host were good to 28%, and those over 0.1 eV had the right sign in 96% of pairs. Ten phonon energies were 37% too low, largely as they leave out the ions beyond the cell.", "light": "Missed. All 16 energies were too low, by 0.45 eV on average (17%; DD-r²SCAN's missed by 12% and HISS's by 11%) and by up to 1.3 in ZnO, though changes over 0.2 eV within a host all had the right sign. Ten widths in GaN were within 11% on average, but their order was unreliable.", "cross_sections": "Missed badly. 30 of 44 got a value. The 16 that release under three times their relaxation energy were off by a median factor of 10, and by up to 10⁵. The other 14 were off by a median factor of about 6,000, and by up to 10¹⁰ or more, nearly all too low, as were all 7 at attractive centres.", "barriers": "Missed. The cross-sections' own had a value for only 11, which missed by 0.02 eV on average, or as much as their size. Of the 16 classical barriers on the curves, 8 were under 0.1 eV, and the rest were 0.12 to 2.3 eV. So a high barrier or a small cross-section here doesn't show that the real capture is slow."}, "known_error": "A random sample, of 69 levels of 25 defects, was repeated in HSE06 in a cell about twice as large, at one k-point. In gaps over 2 eV the levels moved by 0.3% of the gap on average, the relaxation energies by 1.5% of their mean and the barriers by 5% of theirs. In narrower gaps those were 1.3%, 7% and 27%, the last mostly in a few cases. Cross-sections typically moved under twofold, but at worst by over 10⁵ (in Ge). By the later, fuller set of those repeats, about one in nine distances between the minima, and one in seven Huang–Rhys factors, moved by 10% or more. Searching 26 crossings in all coordinates changed their barriers by about 20% of their mean, and lowered 5 by over 0.1 eV. In a small cell, VASP's HSE06 repeated 172 sums of the two relaxation energies to 0.3% of their mean in the wider gaps, and to 0.5% in the narrower. In one more it ended in another electronic state, and was 55% higher. A barrier that rests on an extended curve is rough. Searching 61 defects again, with three times the random moves, found a lower state at 7 of their 183 stable charges (4%).", "definitions": "Q is the mass-weighted distance along the straight line from the higher charge's minimum (x = 0) to the lower's (x = 1). A charge's relaxation energy is its energy at the other's structure above its own minimum. Its phonon energy is from the cell's curvature along Q about that minimum, and its Huang–Rhys factor counts the phonons in its relaxation. A barrier on the curves is the least classical energy at which the two states meet, with the carrier at its band's edge. Tunnelling or a crossing off the line can make a real activation energy far lower, and a repulsive centre's field adds to it. Marcus's is (released − λ)²/4λ, for the mean relaxation energy λ, where the two are within twofold. A capture is inverted if it releases more than the final charge's relaxation energy. Light's energies are vertical ones, between the level and that band's edge. They're given where they lie in the gap and both charges keep the carrier on the defect, and don't show that it glows. A width is at half height, for a Gaussian. It takes one vibration along the line for all those in the cell, and so is narrower than they would give wherever soft and stiff ones both take part. A cross-section is for direct capture by many phonons alone, into one final structure, and is the coefficient over √(3kT/m), with the density-of-states mass. It leaves out capture through excited or hydrogen-like states, other vibrations, Auger capture and light, so a real one can be far larger. The carrier is taken to be in its band, though many oxides trap holes by themselves. A host's atom between the sites, with an empty site beside it, has sometimes just swung aside by about 1 Å, with its bonds whole. A small v is a vacancy.", "notes_with_values_in_HSE06_unless_they_name_another_method": ["Some of these results are doubtful; see the notes after them."], "band_gap_eV": {"HSE06": 1.14, "DD-r²SCAN": 1.15, "HISS": 1.42, "r²SCAN": 0.77}, "level_above_valence_band_eV": {"HSE06": 0.7, "DD-r²SCAN": 0.64, "HISS": 0.95, "r²SCAN": 0.4}, "distance_between_the_minima_u½Å": {"HSE06": 1.8, "DD-r²SCAN": 1.71, "HISS": 1.8, "r²SCAN": 1.5}, "longest_move_of_an_atom_Å": {"HSE06": 0.23, "DD-r²SCAN": 0.21, "HISS": 0.23, "r²SCAN": 0.18}, "states": [{"charge": 2, "net_spin_μB": 0, "structure_in_HSE06": "One F lies between the sites, with 2 Si at 1.72 to 1.78 Å. One As lies on a 4-fold site of Si, with 4 Si at 2.38 to 2.44 Å and 1 F at 2.97 Å. Those two atoms are 2.97 Å apart. Of the host's other atoms, these have drawn apart: Si–Si from 2.36 to 3.48 Å.", "relaxation_energy_eV": {"HSE06": 0.25, "DD-r²SCAN": 0.23, "HISS": 0.29, "r²SCAN": 0.17}, "phonon_energy_meV": {"HSE06": 28, "DD-r²SCAN": 28, "HISS": 30, "r²SCAN": 27}, "Huang_Rhys_factor": {"HSE06": 8.8, "DD-r²SCAN": 8.2, "HISS": 9.5, "r²SCAN": 6.2}}, {"charge": 1, "net_spin_μB": 1, "structure_in_HSE06": "One F lies between the sites, with 2 Si at 1.71 to 1.89 Å. One As lies on a 4-fold site of Si, with 4 Si at 2.38 to 2.42 Å and 1 F at 2.91 Å. Those two atoms are 2.91 Å apart. Of the host's other atoms, these have drawn apart: Si–Si from 2.36 to 3.57 Å.", "relaxation_is_a_rough_one_from_an_extended_curve_in": "r²SCAN", "relaxation_energy_eV": {"HSE06": 0.11, "DD-r²SCAN": 0.12, "HISS": 0.14, "r²SCAN": 0.08}, "phonon_energy_meV": {"HSE06": 18, "DD-r²SCAN": 18, "HISS": 19, "r²SCAN": 17}, "Huang_Rhys_factor": {"HSE06": 6.5, "DD-r²SCAN": 6.3, "HISS": 7.1, "r²SCAN": 4.8}}], "electron_capture": {"reaction": "As_Si–F_i(+2) + e⁻ → As_Si–F_i(+1)", "centre": "attractive", "energy_released_eV": {"HSE06": 0.44, "DD-r²SCAN": 0.51, "HISS": 0.47, "r²SCAN": 0.37}, "barrier_rests_on_an_extended_curve_in": "HSE06, DD-r²SCAN, HISS and r²SCAN", "barrier_on_the_curves_eV": {"HSE06": "0.4 to 0.9, by where the extension begins", "DD-r²SCAN": "0.6 to 1.2, by where the extension begins", "HISS": "0.3 to 0.8, by where the extension begins", "r²SCAN": "0.3 to 0.5, by where the extension begins"}, "Marcus's_barrier_eV": {"DD-r²SCAN": 0.17, "r²SCAN": 0.12}, "emitted_light_eV": {"HSE06": 0.32, "DD-r²SCAN": 0.39, "HISS": 0.34}, "its_width_at_0_K_eV": {"HSE06": 0.08, "DD-r²SCAN": 0.09, "HISS": 0.09}, "absorbed_light_that_frees_the_carrier_eV": {"HSE06": 0.69, "DD-r²SCAN": 0.74, "HISS": 0.76, "r²SCAN": 0.54}, "no_cross_section": "The curves give none."}, "hole_capture": {"reaction": "As_Si–F_i(+1) + h⁺ → As_Si–F_i(+2)", "centre": "repulsive", "energy_released_eV": {"HSE06": 0.7, "DD-r²SCAN": 0.64, "HISS": 0.95, "r²SCAN": 0.4}, "barrier_on_the_curves_eV": {"HSE06": 0.13, "DD-r²SCAN": 0.11, "HISS": 0.25, "r²SCAN": 0.04}, "Marcus's_barrier_eV": {"DD-r²SCAN": 0.32, "r²SCAN": 0.15}, "emitted_light_eV": {"HSE06": 0.45, "DD-r²SCAN": 0.41, "HISS": 0.66, "r²SCAN": 0.24}, "its_width_at_0_K_eV": {"HSE06": 0.2, "DD-r²SCAN": 0.2, "HISS": 0.23, "r²SCAN": 0.17}, "absorbed_light_that_frees_the_carrier_eV": {"HSE06": 0.82, "DD-r²SCAN": 0.75, "HISS": 1.09}, "direct_multiphonon_cross_section_at_300_K_cm²": {"HSE06": 7.6e-19, "DD-r²SCAN": 1.3e-18, "HISS": 1.7e-20, "r²SCAN": 8.3e-18}, "its_range_among_the_hybrids_in_decades": 1.9, "in_HSE06": {"coupling_eV_per_u½Å": 0.0045, "coupling_taken_at": "As_Si–F_i(+2)", "Sommerfeld_factor_at_300_K": 0.042, "coefficient_at_300_K_cm³_per_s": 1.2e-11, "cross_section_cm²": {"150 K": 2.5e-20, "450 K": 3.5e-18}, "its_activation_energy_near_300_K_eV": 0.11}}, "agreement_between_methods": {"the_level_lies": {"in the gap's upper half": "HSE06, DD-r²SCAN, HISS and r²SCAN"}, "the_electron's_capture_is": {"inverted": "HSE06, DD-r²SCAN, HISS and r²SCAN"}, "the_hole's_capture_is": {"inverted": "HSE06, DD-r²SCAN, HISS and r²SCAN"}, "range_of_λ_among_the_hybrids_as_percent_of_its_mean": 22}, "atoms_in_HSE06": {"orbital_that_takes_the_carrier": "By Löwdin's projections at x = 0.5 and one k-point, which can make like atoms differ, it has 31% on Si1 (mostly p) and 5% on As1 (mostly s), and 12% on the half of the atoms that is furthest from the defect.", "bonds_and_near_distances_that_change_most_Å_from_+2_to_+1": ["Si1–F1 1.724 → 1.888", "Si2–F1 1.781 → 1.712", "Si5–As1 2.438 → 2.418", "Si4–As1 2.438 → 2.418", "Si9–Si7 2.367 → 2.348", "Si10–Si8 2.367 → 2.348"], "columns": "atom | place at x = 0, in Å from the defect's middle | move to x = 1, in Å | moments at x = 0 and 1, in μB", "nearest_atoms": ["As1 | -1.04 1.03 -0.25 | 0.01 -0.01 -0.06 | 0.00 0.06", "F1 | 1.04 -1.03 0.25 | -0.05 0.04 0.03 | 0.00 0.01", "Si1 | 0.15 -0.15 1.44 | -0.13 0.13 0.14 | 0.00 0.25", "Si2 | 2.13 -2.14 -0.61 | -0.09 0.09 0.07 | 0.00 0.01", "Si3 | -2.40 2.40 1.16 | 0.03 -0.03 -0.03 | 0.00 0.03", "Si4 | -2.32 -0.49 -1.66 | -0.01 0.01 -0.03 | 0.00 0.03", "Si5 | 0.48 2.31 -1.66 | -0.01 0.01 -0.03 | 0.00 0.03", "Si6 | 3.29 -0.46 -1.75 | -0.02 0.01 0.02 | 0.00 0.00", "Si7 | 1.82 1.03 2.55 | 0.03 -0.02 0.01 | 0.00 0.05", "Si8 | -1.03 -1.82 2.54 | 0.02 -0.03 0.01 | 0.00 0.05", "Si9 | 3.15 -0.46 3.81 | 0.02 0.00 0.01 | 0.00 0.02", "Si10 | 0.45 -3.16 3.81 | 0.00 -0.02 0.01 | 0.00 0.02"]}, "curves_in_HSE06": {"columns": "x | Q in u½Å | the cell's energy in eV above its own minimum, of As_Si–F_i(+2) | of As_Si–F_i(+1). Brackets mark a point that the curve leaves out, as one charge's electrons are changing their state there or before it, and a dash one that wasn't obtained.", "points": ["-2.15 | -3.87 | 2.666 | –", "-1.71 | -3.08 | 1.457 | –", "-1.23 | -2.22 | 0.656 | –", "-0.70 | -1.27 | 0.183 | (0.346)", "0.00 | 0.00 | 0.000 | 0.115", "0.25 | 0.45 | 0.018 | 0.065", "0.50 | 0.90 | 0.069 | 0.029", "0.75 | 1.35 | 0.147 | 0.007", "1.00 | 1.80 | 0.249 | 0.000", "2.09 | 3.77 | 0.922 | 0.163", "3.04 | 5.47 | (1.773) | 0.648", "3.88 | 6.98 | (2.720) | 1.424", "4.75 | 8.55 | (3.872) | 2.607"]}, "host_crystal": {"primitive_cell_Å": ["0.0000 2.7221 -2.7221", "-2.7221 -2.7221 0.0000", "0.0000 2.7221 2.7221"], "supercell_matrix": [[-3, -6, -3], [-3, 0, 3], [-3, 0, -3]], "nearest_image_Å": 16.3, "means_over_directions_in_HSE06": {"optical_permittivity": 11.22, "static_permittivity": 11.2}, "masses_of_one_band_and_valley_in_HSE06": {"electron": {"density_of_states": 0.32, "harmonic_mean": 0.26}, "hole": {"density_of_states": 0.57, "harmonic_mean": 0.22}}}, "notes_on_the_results": {"notes_with_values_in_HSE06_unless_they_name_another_method": ["As_Si–F_i(+1) is never the lowest charge (a negative U), by at least 0.44 eV: +2 and 0 are equal at 0.26 eV from the valence band's edge.", "In the search for starts this pair at +2 lay above its separated parts at every Fermi level, so there it isn't bound, and would last only while they can't move."]}, "run_times": ["HSE06 relaxation and search for lower electronic states in our DFT code, 3 runs (217 atoms): 43 to 65 s each on one H100.", "HSE06 in our DFT code: both charges' relaxations, the points of both curves, and the searches for lower electronic states (217 atoms): 516 s on one H100.", "HSE06 relaxation of the perfect supercell, and band edges in the primitive cell, in our DFT code (216 atoms): 22 s on one H200.", "HSE06 electron–phonon couplings with the band edges in our DFT code (217 atoms): 640 s on one H100.", "DD-r²SCAN in our DFT code: both charges' relaxations, the points of both curves, and the searches for lower electronic states (217 atoms): 962 s on one H100.", "DD-r²SCAN relaxation of the perfect supercell, and band edges in the primitive cell, in our DFT code (216 atoms): 26 s on one H200.", "HISS in our DFT code: both charges' relaxations, the points of both curves, and the searches for lower electronic states (217 atoms): 541 s on one H100.", "HISS relaxation of the perfect supercell, and band edges in the primitive cell, in our DFT code (216 atoms): 36 s on one H200.", "r²SCAN in our DFT code: both charges' relaxations, the points of both curves, and the searches for lower electronic states (217 atoms): 2,723 s on 32 vCPUs (AMD EPYC).", "r²SCAN relaxation of the perfect supercell, and band edges in the primitive cell, in our DFT code (216 atoms): 57 s on 32 vCPUs (AMD EPYC)."]}